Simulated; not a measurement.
{"formula": "Cd7ZnTe8", "space_group": "F-43m", "property": "barrier to an ion's migration", "of": {"ion": "Zn", "charge": 2, "mechanism": "vacancy", "path": "the easiest"}, "method": {"name": "r²SCAN+rVV10 in a supercell, on paths from nudged elastic bands in the learned potential PET-MAD", "program": "The DFT code, with UPET 0.3.1 and ASE 3.30 for the paths", "known_error": "For doubly charged ions in crystals without moments we have compared only four barriers with measurements, which plain r²SCAN missed by 0.1 to 0.3 eV, three of them too low."}, "notes": ["The barrier is the least energy, above the lowest form of one isolated vacancy, at which the hops that were found join into an endless path. The energy to make the vacancy, its binding to other defects, and zero-point motion are left out.", "The supercell has 64 atoms and repeats every 12.9 Å, with the crystal's lattice held. The vacancy is made by removing Zn²⁺, against a uniform background charge, so no polaron goes with it.", "The potential's own values and the size corrections come from structures that the learned potential PET-MAD relaxed and DFT didn't. The potential was trained on r²SCAN, and has no notion of charge.", "Each energy has its own size correction, for the strain between the defect and its periodic copies, which the potential finds in a cell of 256 atoms. By a sum over point charges, the charge's interaction with its copies makes the barrier too high by about 1.3 eV divided by the static permittivity, which wasn't calculated.", "The search follows a limited number of forms and hops, and can miss a lower path.", "Fixed settings of the search for hops, unless a run says otherwise: BFGS relaxes the defect's forms to 0.015 eV/Å or for 150 steps, whichever comes first. A band starts with 5 to 9 images between its ends, and has springs of 1 eV/Å² and the improved tangent. FIRE moves it to 0.3 eV/Å or for 25 steps, and then, with its top image climbing and looser limits for the others, to 0.04 eV/Å or for 80 steps. A band that passes a resting place is split there. A top image that hasn't settled is then moved on its own, by BFGS. A hop is given up if its ends relax to other places, if over 0.12 eV/Å is left on its top image, or if an atom jumps over 2.2 Å between images. In a larger cell BFGS relaxes each form and saddle to 0.01 eV/Å or for 110 steps, with a saddle kept from moving along its band. Any band still running 120 minutes into the search is stopped, and so is any relaxation at 180 minutes.", "Fixed settings of DFT's correction of a hop: it takes up to 10 quasi-Newton steps, which start from the potential's force constants and move no atom over 0.2 Å. They end once the next is predicted to change the energy by under 0.02 eV, or 0.06 after the last that is allowed, and that change is added. A saddle whose first forces reach 0.15 eV/Å (rms) is also tested by a step off it, if any step is left.", "The values leave out spin–orbit coupling.", "The remaining notes are on the crystal's structure and ground state.", "Without spin–orbit coupling, a narrow gap in r²SCAN+rVV10 of a compound of Sb, Te, Hg or Tl can be too wide as well as too narrow.", "With spin–orbit coupling a gap in r²SCAN+rVV10 is usually too narrow, so it needn't be nearer the real one than the gap without."], "caution": "Some of these results are doubtful; see the notes after them.", "structure": {"cell": {"a": 12.924}, "sites": [["Cd", "4a", 0, 0, 0], ["Cd", "24g", 0.0015, 0.25, 0.25], ["Zn", "4b", 0.5, 0.5, 0.5], ["Te", "16e", 0.3804, 0.3804, 0.3804], ["Te", "16e", 0.8749, 0.8749, 0.8749]], "relaxed_in": "r²SCAN+rVV10", "starting_structure": "an ordered model of a disordered alloy, made by putting other elements into a structure from the Materials Project or the Crystallography Open Database and relaxing it with the learned potential PET-OMat"}, "values": {"barrier_by_its_own_sites_alone_eV": 1.88, "path_crosses_the_crystal": "in all three directions", "hops_calculated_in_DFT": [{"between": "two Zn sites", "length_Å": 9.14, "direction": "along ⟨110⟩", "saddle_above_the_lowest_form_eV": 1.88}], "neighbours_of_the_moving_ion": {"at_the_limiting_saddle": "3 Te at 2.63 to 2.77 Å and 1 Cd at 2.88 Å", "nearest_other_atom_there": "Te at 3.39 Å", "nearest_Te_there_had_they_not_moved": "2.53 to 3.11 Å", "nearest_Te_when_it_is_on_its_lattice_site": "4 at 2.68 Å"}, "size_correction_in_the_barrier_eV": -0.13, "by_the_learned_potential_alone": {"barrier_by_its_own_sites_alone_eV": 2.04, "energies_along_the_limiting_hop_without_size_correction_eV": [0.0, 1.05, 2.17, 1.93, 1.58, 1.88, 2.17, 1.79, 1.21, 0.31, 0.0], "limiting_hop_bows_by_Å": 1.2}}, "ground_state": {"method": "r²SCAN+rVV10", "program": "dft", "energy_above_hull_meV_per_atom": 7, "magnetic_order": "none"}, "notes_on_the_results": {"notes": ["Only hops between Zn's own sites were tried, and the limiting one is 9.14 Å long, while Cd has like sites 4.57 Å from them. A path by way of those is probably lower, so this needn't be Zn's real barrier. In three zinc-blende alloys, an ion's barrier by such long hops was 1.7 to 2.3 times that by short ones, at a composition where it had most of the sites.", "For the vacancy, DFT's energy is that of a structure which the potential relaxed and DFT didn't, since DFT's forces on it were already small.", "In the potential, and before any correction for the cell's size, the limiting hop has a resting place on the way, 0.60 eV below the saddle.", "On the potential's vacancy and saddle, r²SCAN+rVV10 found forces of 0.05 eV/Å (rms). Relaxing the saddle in r²SCAN+rVV10 moved atoms by up to 0.06 Å. That took 1 step for the saddle.", "In the supercell the potential has 2.17 eV for the saddle that limits its own easiest path, and on the same structures, with no atom moved, a second potential, PET-OMat, has 1.89 eV.", "The remaining notes are on the crystal's structure and ground state.", "The ground state's band edges weren't searched for again with spin–orbit coupling, so its gap with that may be too wide."]}, "run_times": {"this_property": ["The learned potential PET-MAD, relaxations and nudged elastic bands for a vacancy's hops (63 atoms, at least 1 path, minima and saddles relaxed again with 255 atoms): 8.6 min on 16 vCPUs (Intel Xeon).", "The learned potential PET-MAD, finite-difference Hessian to precondition DFT's steps, 2 runs (63 atoms): 32 to 34 s each on 4 vCPUs (Intel Xeon).", "r²SCAN+rVV10 single point, 3 runs (63 atoms, 1 k-point, charged cell): 18 to 22 s each on 16 vCPUs (AMD EPYC), summing to 61 s.", "Together these used 2.6 vCPU-hours."]}}